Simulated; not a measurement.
{"formula": "Sc4Mg3", "space_group": "I4/mmm", "property": "relaxed structure and formation energy", "method": {"name": "r²SCAN", "program": "dft", "known_error": "On alloys and other crystals with few anions or none in our tests, it missed measured formation enthalpies by 0.05 eV per atom and volumes by 1.5% on average. Its competing phases and elements may have used any of our builds. Put on one zero, their energies agreed within 0.13 meV per atom in nine of ten, but about one magnetic run in fifty ended in another state."}, "notes": ["A learned potential took the relaxation's first steps, and DFT finished it. No distortion of lower symmetry was looked for, except any that an order of spins or orbitals brings, so the crystal may be unstable against one.", "The hull is built from a list of measured and predicted phases of these elements, in the same method. Most of those were relaxed by a learned potential and then loosely by DFT, which in a few left the potential's cell as it was.", "In our tests the cohesive energies of 22 transition metals missed by 0.4 eV per atom on average, and a compound carries its elements' errors in proportion.", "The states at the Fermi level are averaged over about 0.1 eV.", "A label such as Sc1 counts that element's sites, in the structure's order.", "The formation energy is relative to hcp Sc (ferromagnetic in r²SCAN, unlike the real metal; the moments lower that metal by about 40 meV per Sc atom) and hcp Mg.", "Our list of phases has no other structure of this formula, so none was compared.", "r²SCAN can give a metal moments that are too large, or that the real one lacks, and can choose the wrong order."], "caution": "Some of these results are doubtful; see the notes after them.", "values": {"formation_energy_eV_per_atom": -0.037, "energy_above_hull_meV_per_atom": 0, "cohesive_energy_eV_per_atom": 3.07, "band_gap_eV": 0.0, "states_at_fermi_level_per_eV_per_atom": 0.53, "unenhanced_sommerfeld_coefficient_mJ_per_K2_per_mol_of_atoms": 1.26, "density_g_per_cm3": 2.51, "volume_Å3_per_atom": 23.9, "magnetic_order": "antiferromagnetic", "kind_of_order_is_decided_in_this_method": false, "net_moment_μB_per_formula_unit": 0.0, "dimensions_of_bonding": 3, "is_polar": false, "nearest_neighbours_Å": {"Mg–Mg": 3.13, "Sc–Mg": 3.22, "Sc–Sc": 3.22}, "neighbours": {"Sc1": "8 Sc (4 at 3.22 and 4 at 3.27 Å) and 4 Mg at 3.25 Å [cuboctahedron]", "Sc2": "8 Sc (4 at 3.22 and 4 at 3.27 Å) and 4 Mg at 3.22 Å [cuboctahedron]", "Mg1": "8 Sc at 3.22 Å and 4 Mg at 3.27 Å [cuboctahedron]", "Mg2": "8 Mg (4 at 3.13 and 4 at 3.27 Å) and 4 Sc at 3.25 Å [cuboctahedron]"}, "lowest_mixture_of_other_formulas": [{"formula": "ScMg", "space_group": "Pm-3m", "share_of_atoms": 0.857, "formation_energy_eV_per_atom": -0.039, "structure_is_from": "the Materials Project"}, {"formula": "Sc", "share_of_atoms": 0.143}], "energy_above_that_mixture_meV_per_atom": -3}, "structure": {"cell": {"a": 3.275, "c": 31.203}, "sites": [["Sc", "4e", 0, 0, 0.1435], ["Sc", "4e", 0, 0, 0.4281], ["Mg", "2a", 0, 0, 0], ["Mg", "4e", 0, 0, 0.2837]], "relaxed_in": "r²SCAN", "before_relaxation": {"source": "a calculated one from the Alexandria database", "space_group": "I4/mmm", "cell": {"a": 3.243, "c": 31.695}, "sites": [["Sc", "4e", 0, 0, 0.1433], ["Sc", "4e", 0, 0, 0.4279], ["Mg", "2a", 0, 0, 0], ["Mg", "4e", 0, 0, 0.2845]]}}, "notes_on_the_results": {"notes": ["The relaxed crystal is itself among the listed phases, one from Alexandria.", "The magnetic order is undecided, since the lowest states are too close to rank with confidence."]}, "run_times": {"relaxation_and_ground_state": ["The learned potential PET-MAD, first guess at the structure, which DFT may not use (7 atoms): 11 s on 4 vCPUs (AMD EPYC).", "r²SCAN single point, 14 runs: from 7 s (7 atoms, 288 k-points, light settings) to 25 s (14 atoms, 144 k-points, spin-polarised, light settings) on 4 vCPUs (AMD EPYC), summing to 4.0 min.", "r²SCAN single point, 6 runs (spin-polarised): from 8 s (14 atoms, 144 k-points, light settings) to 35 s (14 atoms, 196 k-points, light settings) on 16 vCPUs (AMD EPYC), summing to 1.9 min.", "r²SCAN relaxation (7 atoms, 256 k-points, spin-polarised, 5 steps): 11 s on 16 vCPUs (AMD EPYC).", "r²SCAN single point (7 atoms, 288 k-points, spin-polarised, light settings): 50 s on 4 vCPUs (AMD EPYC).", "r²SCAN single point with band energies (14 atoms, 256 k-points, bands at 100 k-points, spin-polarised): 25 s on 16 vCPUs (AMD EPYC).", "Together these used 61 vCPU-minutes."]}}